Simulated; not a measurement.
{"formula": "MgPt3Zn2", "space_group": "Cmmm", "property": "Bader charges", "method": {"name": "r²SCAN, with Bader's analysis of the density", "program": "our DFT code", "known_error": "In our tests on over 100 crystals, our DFT code's and VASP's mean charges of an element differed by 0.01 e in the median, and by about 0.3 e at most, in perchlorates, where our DFT code's match a calculation with all the electrons."}, "notes": ["Sites are numbered by element in the order of the structure's list, and are given only where an element's atoms differ by 0.05 e or more.", "A Bader charge is not an oxidation state: in a salt it's usually smaller, and in an alloy it also counts how the atoms share the space.", "Our own script averages the atoms' charges, and gives any maximum of the density on a bond between two like atoms of a non-metal or metalloid to those atoms.", "Electrons between the atoms, as in an electride, count as an atom's unless the density has a maximum there.", "The values leave out spin–orbit coupling."], "values": {"mean_charges_e": {"Mg": 1.63, "Pt": -0.96, "Zn": 0.63}, "charges_of_unlike_sites_e": {"Pt1": -0.88, "Pt2": -1.0, "Zn1": 0.51, "Zn2": 0.66, "Zn3": 0.67}, "mean_basin_volumes_Å3": {"Mg": 5.0, "Pt": 20.5, "Zn": 10.4}}, "structure": {"cell": {"a": 4.077, "b": 12.229, "c": 7.007}, "sites": [["Mg", "4i", 0, 0.1639, 0], ["Pt", "4k", 0, 0, 0.2591], ["Pt", "8n", 0, 0.3343, 0.2577], ["Zn", "2b", 0.5, 0, 0], ["Zn", "2c", 0.5, 0, 0.5], ["Zn", "4j", 0, 0.1681, 0.5]], "relaxed_in": "r²SCAN", "starting_structure": "a calculated one from the Alexandria database"}, "ground_state": {"method": "r²SCAN", "program": "our DFT code", "energy_above_hull_meV_per_atom": 2, "magnetic_order": "none"}, "run_times": {"this_property": ["Our DFT code, r²SCAN single point with Bader charges (12 atoms, 480 k-points): 74 s on 4 vCPUs (Intel Xeon)."]}}